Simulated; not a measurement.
{"fragment": "cyclo[C(CHC)CCCHCH]", "formula": "C7H3", "face": "Ir(111)", "about": "Part of a network of reactions for the thermal atomic layer deposition of Ir on itself. The slab was cut from the crystal at rev-vdW-DF2's lattice (a = 3.859 Å), and is 11.1 Å thick, with its lowest 67% of atoms held. In rev-vdW-DF2's tests of this slab with Cl, CO and an adatom, a finer k-mesh than the energies' moved an energy of adsorption by up to 0.02 eV (1.0%), a wider cell (where the site was the same) by 0.05 eV (2.3%), and more held layers by 0.06 eV (2.9%), where the percentages are of those energies' mean size.", "method": "Plane-wave PAW DFT. rev-vdW-DF2 made the structures and vibrations, from starts that learned potentials proposed, and r²SCAN+rVV10, optB88-vdW and RPBE are single points on those structures. optB88-vdW is close kin to rev-vdW-DF2, so their agreement shows little, and RPBE has no dispersion, so it binds large fragments too weakly. A star marks what is adsorbed. Each fragment is alone in its cell on a clean face, where a film that grows is crowded and rough. Energies are electronic, with no zero-point energy unless they say so. The slab is Ir96, with its lowest 64 atoms held, in a cell of 1.03 nm² by 30 Å, with a dipole correction. Its k-mesh is 2×2 shifted for structures and 3×3 shifted for energies, which are extrapolated from a Gaussian smearing of 0.2 eV. Each energy had a search for lower electronic states. rev-vdW-DF2's also tested for a magnet, and the other methods have spin only where it found one. Free molecules and solids were relaxed in rev-vdW-DF2 too, in cells and meshes of their own, and each method has one cutoff for them and the slab. Atoms count as bonded within 1.22 times the sum of their covalent radii plus 0.1 Å, and hollows of different stacking aren't told apart. Wavenumbers are with the slab held still, so by the reduced mass the stretch of a bond to one of its atoms is too low, by up to about half where that atom is much the lighter.", "search": "The learned potential PET-MAD relaxed 112 starts, which were made by docking it at random sites. It then tried 96 changes to the lowest. Another learned potential relaxed 144 more starts. DFT relaxed 5 of the proposed structures.", "known_errors": ["Against 9 binding energies of H, O and small molecules on Ru, Rh and Ir, derived from measurements, the mean absolute error was 0.33 eV (29% of the mean size) in rev-vdW-DF2, 0.49 (43%) in r²SCAN+rVV10, 0.33 (29%) in optB88-vdW and 0.29 (25%) in RPBE. In rev-vdW-DF2, all of them were too strong. RPBE's error is mostly that of NH₃ and two alkanes, which it binds too weakly or not at all. In rev-vdW-DF2, 7 differences between them of over 0.2 eV (0.61 on average) were 25% off, and 100% had the right sign. So rev-vdW-DF2 missed our pass mark (0.2 eV and 25%, with differences under 50% off and 85% right in sign). Trends between faces are barely tested. No measured case had a halogen, a precursor or a large ligand, or was on Mo or a compound.", "A random 75 early fragments were searched again, about three times as hard and from another seed. In rev-vdW-DF2 that found a state over 0.1 eV lower (3% of a mean formation energy) in 6 of them, by at most 0.8 eV. The larger ones among them had had about 50 to 65 starts on PET-MAD, where later ones have 112."], "first_starts_that_became_something_else_on_PET-MAD": {"[C]1[C][C]2([C][CH]2)[CH][CH]1*": 1, "cyclo[C(C)C(CHC)CCH]* + H*": 1, "cyclo[C(CCH)CCCHCH]*": 1, "[C]1[CH][CH][C]2[CH][C][C]12*": 1, "others": 4}, "formation_energy_eV": {"reaction": "7 CH4(g) → cyclo[C(CHC)CCCHCH]* + 12.5 H2(g)", "rev-vdW-DF2": 8.11, "r²SCAN+rVV10": 9.03, "optB88-vdW": 8.22, "RPBE": 10.19, "range": "2.08 eV, 23% of their mean size (0.92 eV without RPBE)", "signs": "agree"}, "in_rev-vdW-DF2": {"bonded": "C to 3 Ir; C to 2 Ir; C to 1 Ir", "bonds_to_the_slab_Å": {"C1–Ir(s)": [1.98, 2.06, 2.11], "C5–Ir(s)": [2.06, 2.09], "C6–Ir(s)": [1.98]}, "own_bonds_Å": {"C1–C2": 1.45, "C2–C4": 1.38, "C4–C5": 1.47, "C5–C6": 1.43, "C6–C7": 1.43, "C4–C9": 1.43, "C7–C9": 1.4}, "bader_charge_e": -0.56, "bader_charges_e": {"C1": -0.37, "C2": 0.02, "C4": 0.0, "C5": -0.23, "C6": -0.17, "C7": 0.0, "C9": -0.01}, "work_function_eV": {"clean": 5.75, "with_it": 4.68}, "d_band_centre_of_the_bonded_atoms_when_clean_eV": -2.13, "largest_move_of_a_slab_atom_Å": 0.18, "wavenumbers_cm-1": "61 145 194 282 298 315 355 398 470 550 609 655 723 760 822 845 898 995 1032 1086 1110 1174 1218 1282 1315 1369 1482 3091 3111 3127", "poses_and_their_eV_above_it_on_the_structures_mesh": [["C to 3 Ir; C to 2 Ir; C to 1 Ir", 0.0], ["C to 3 Ir; C to 2 Ir; C to 1 Ir", 0.02], ["C to 3 Ir (×2); C to 2 Ir", 0.09], ["C to 3 Ir; C to 1 Ir (×4); C to 2 Ir (×2)", 0.2], ["C to 3 Ir; C to 1 Ir (×4); C to 2 Ir (×2)", 0.24]], "structure_Å": "C1 0.00 0.00 1.33; C2 0.45 0.16 2.69; H3 0.18 -0.55 3.48; C4 1.18 1.32 2.85; C5 1.39 2.06 1.60; C6 1.68 3.42 1.91; C7 1.87 3.49 3.33; H8 2.17 4.37 3.90; C9 1.57 2.24 3.89; H10 1.55 2.02 4.96; Ir(s) -1.40 -0.67 0.11; Ir(s) -0.01 1.72 0.12; Ir(s) 1.44 -0.72 0.05; Ir(s) 2.78 1.69 0.08; Ir(s) 1.40 4.22 0.13"}, "run_times": ["a search for a fragment's poses with the learned potential PET-MAD (106 atoms): 796 s on 16 vCPUs (AMD EPYC).", "relaxations with a learned potential, and not DFT (106 atoms): 15 s on one shared H100.", "rev-vdW-DF2 relaxation of a slab, 6 runs (96 to 106 atoms): 58 to 570 s each on 16 vCPUs (AMD EPYC).", "rev-vdW-DF2 single point on a slab, with a search for lower electronic states, 4 runs (96 to 106 atoms): 37 to 999 s each on 16 vCPUs (AMD EPYC).", "r²SCAN+rVV10 single point on a slab, with a search for lower electronic states, 2 runs (96 to 106 atoms): 276 to 432 s each on 16 vCPUs (AMD EPYC).", "optB88-vdW single point on a slab, with a search for lower electronic states, 2 runs (96 to 106 atoms): 70 to 120 s each on 16 vCPUs (AMD EPYC).", "RPBE single point on a slab, with a search for lower electronic states, 2 runs (96 to 106 atoms): 52 to 93 s each on 16 vCPUs (AMD EPYC).", "rev-vdW-DF2 force constants of an adsorbate by finite differences in the DFT code, 2 runs (106 atoms): 877 to 1,100 s each on 16 vCPUs (AMD EPYC)."]}